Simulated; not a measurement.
{"formula": "Na2PSeS2", "space_group": "C2/m", "property": "Bader charges", "method": {"name": "r²SCAN, with Bader's analysis of the density", "program": "our DFT code", "known_error": "In our tests on over 100 crystals, our DFT code's and VASP's mean charges of an element differed by 0.01 e in the median, and by about 0.3 e at most, in perchlorates, where our DFT code's match a calculation with all the electrons."}, "notes": ["A Bader charge is not an oxidation state: in a salt it's usually smaller, and in an alloy it also counts how the atoms share the space.", "Our own script averages the atoms' charges, and gives any maximum of the density on a bond between two like atoms of a non-metal or metalloid to those atoms.", "The remaining notes are on the crystal's structure and ground state.", "The gap in r²SCAN is typically 20 to 30% too narrow, by our tests."], "structure": {"cell": {"a": 6.891, "b": 11.255, "c": 7.554, "beta": 105.17}, "sites": [["Na", "4g", 0, 0.1651, 0], ["Na", "4h", 0, 0.3048, 0.5], ["P", "4i", 0.4468, 0, 0.8432], ["Se", "4i", 0.2808, 0, 0.2553], ["S", "8j", 0.2155, 0.3487, 0.2259]], "relaxed_in": "r²SCAN", "starting_structure": "a calculated one, made by putting other elements into a structure from the Materials Project or the Crystallography Open Database and relaxing it with the learned potential PET-OMat"}, "values": {"mean_charges_e": {"Na": 0.86, "P": 1.06, "Se": -0.71, "S": -1.04}, "mean_basin_volumes_Å3": {"Na": 9.7, "P": 12.3, "Se": 38.1, "S": 35.2}}, "ground_state": {"method": "r²SCAN", "program": "our DFT code", "energy_above_hull_meV_per_atom": 0, "magnetic_order": "none"}, "run_times": {"this_property": ["Our DFT code, r²SCAN single point with Bader charges (12 atoms, 180 k-points): 20 s on 16 vCPUs (Intel Xeon)."]}}